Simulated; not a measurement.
{"series": "Ions by the loss of O from Re(O)X, in the gas", "what_changes": "the ligand X", "about": "These values are gathered from the members' own records, and the series may have further members that aren't given here. A pair of members is compared in the methods that have both. The methods disagree on it if two put it in opposite orders, each by more than any stated margin, and it's otherwise too close to tell if one is within that margin. Signs are counted likewise. A percentage is null where the mean size is within the margin. Agreement between methods doesn't show that they're right.", "quantities": [{"quantity": "the threshold at 0 K of dissociative attachment, with the electron on what is lost, in eV", "methods_and_checks": ["A threshold is the least energy that an electron has to bring for the parts at rest, with no barrier or resonance calculated, and a negative one means that the step gives out energy. Single points in PySCF, in a triple-zeta basis with diffuse functions (quadruple zeta for CCSD(T)), on ωB97X-D3(BJ) structures, with a shared spin–orbit shift and, unless the value is vertical, zero-point energy. A member may never have been made. Each ion has the lowest form that any start reached. Other isomers weren't searched for, and may lie lower. Thresholds of attachment aren't checked against measurements."], "members": [{"member": "e⁻ + Re(O)H → ReH + O⁻ (X = H)", "note": "The methods disagree on the spin of Re(O)H: the quintet is lower in PBE0-D3(BJ) and r²SCAN-D4, by up to 0.09 eV. The relaxed Re(O)H is taken as the triplet in every method. The spin–orbit shift, which is only rough for a transition metal's ions, is 0.37 eV for this value.", "ωB97M-V": 4.73, "PBE0-D3(BJ)": 4.95, "r²SCAN-D4": 5.36, "B2GP-PLYP-D3(BJ)": 5.2, "CCSD(T)": 4.95}, {"member": "e⁻ + Re(O)Me → ReMe + O⁻ (X = Me)", "note": "The spin–orbit shift, which is only rough for a transition metal's ions, is 0.35 eV for this value.", "ωB97M-V": 4.84, "PBE0-D3(BJ)": 5.05, "r²SCAN-D4": 5.45, "B2GP-PLYP-D3(BJ)": 5.28, "CCSD(T)": 5.05}, {"member": "e⁻ + ReOF → ReF + O⁻ (X = F)", "note": "The methods disagree on the spin of ReF: the septet is lower in r²SCAN-D4, by up to 0.07 eV. The relaxed ReF is taken as the quintet in every method.", "ωB97M-V": 4.98, "PBE0-D3(BJ)": 5.26, "r²SCAN-D4": 5.67, "B2GP-PLYP-D3(BJ)": 5.44, "CCSD(T)": 5.24}, {"member": "e⁻ + ReOCl → ReCl + O⁻ (X = Cl)", "note": "The methods disagree on the spin of ReCl: in CCSD(T) the septet, at the anion's structure, is 0.11 eV below the relaxed quintet that is given, in electronic energy. The methods disagree on the spin of ReCl: the septet is lower in PBE0-D3(BJ) and r²SCAN-D4, by up to 0.31 eV. The relaxed ReCl is taken as the quintet in every method.", "ωB97M-V": 4.93, "PBE0-D3(BJ)": 5.2, "r²SCAN-D4": 5.64, "B2GP-PLYP-D3(BJ)": 5.45, "CCSD(T)": 5.22}, {"member": "e⁻ + ReOBr → ReBr + O⁻ (X = Br)", "note": "The methods disagree on the spin of ReBr: the quintet is lower in ωB97M-V, by up to 0.07 eV. The relaxed ReBr is taken as the septet in every method. CCSD(T) is unsure, since its triples move it by 0.67 eV for this value. Its own record has more doubts.", "ωB97M-V": 5.26, "PBE0-D3(BJ)": 5.18, "r²SCAN-D4": 5.5, "B2GP-PLYP-D3(BJ)": 5.69, "CCSD(T)": 5.25}, {"member": "e⁻ + ReO(NH2) → Re(NH2) + O⁻ (X = NH2, amido)", "ωB97M-V": 5.14, "PBE0-D3(BJ)": 5.37, "r²SCAN-D4": 5.75, "B2GP-PLYP-D3(BJ)": 5.59, "CCSD(T)": 5.37}, {"member": "e⁻ + ReO(NMe2) → Re(NMe2) + O⁻ (X = NMe2, dimethylamido)", "ωB97M-V": 5.27, "PBE0-D3(BJ)": 5.52, "r²SCAN-D4": 5.92, "B2GP-PLYP-D3(BJ)": 5.75, "CCSD(T)": 5.53}, {"member": "e⁻ + ReO(OH) → Re(OH) + O⁻ (X = OH, hydroxo)", "ωB97M-V": 5.07, "PBE0-D3(BJ)": 5.28, "r²SCAN-D4": 5.65, "B2GP-PLYP-D3(BJ)": 5.5, "CCSD(T)": 5.29}, {"member": "e⁻ + ReO(OMe) → Re(OMe) + O⁻ (X = OMe, methoxo)", "ωB97M-V": 5.43, "PBE0-D3(BJ)": 5.63, "r²SCAN-D4": 5.99, "B2GP-PLYP-D3(BJ)": 5.87, "CCSD(T)": 5.65}], "agreement": {"margin": 0.05, "all methods": {"on_each_member's_sign": {"agree": 9, "disagree": 0}, "on_each_pair's_order": {"agree": 27, "disagree": 4, "too_close_to_tell": 5}}, "PBE0-D3(BJ) against ωB97M-V": {"on_each_member's_sign": {"agree": 9, "disagree": 0}, "on_each_pair's_order": {"agree": 29, "disagree": 3, "too_close_to_tell": 4}, "mean_difference": 0.199, "mean_absolute_difference_as_percent_of_the_mean_size": 4.3, "mean_absolute_difference_in_changes_between_members_as_percent_of_their_mean_size": 35.6}, "r²SCAN-D4 against ωB97M-V": {"on_each_member's_sign": {"agree": 9, "disagree": 0}, "on_each_pair's_order": {"agree": 27, "disagree": 4, "too_close_to_tell": 5}, "mean_difference": 0.587, "mean_absolute_difference_as_percent_of_the_mean_size": 11.6, "mean_absolute_difference_in_changes_between_members_as_percent_of_their_mean_size": 49.5}, "B2GP-PLYP-D3(BJ) against ωB97M-V": {"on_each_member's_sign": {"agree": 9, "disagree": 0}, "on_each_pair's_order": {"agree": 33, "disagree": 0, "too_close_to_tell": 3}, "mean_difference": 0.458, "mean_absolute_difference_as_percent_of_the_mean_size": 9.0, "mean_absolute_difference_in_changes_between_members_as_percent_of_their_mean_size": 12.0}, "CCSD(T) against ωB97M-V": {"on_each_member's_sign": {"agree": 9, "disagree": 0}, "on_each_pair's_order": {"agree": 29, "disagree": 1, "too_close_to_tell": 6}, "mean_difference": 0.211, "mean_absolute_difference_as_percent_of_the_mean_size": 4.2, "mean_absolute_difference_in_changes_between_members_as_percent_of_their_mean_size": 29.3}}}, {"quantity": "the threshold at 0 K of dissociative ionisation, in eV", "methods_and_checks": ["A threshold is the least energy that an electron has to bring for the parts at rest, with no barrier or resonance calculated, and a negative one means that the step gives out energy. Single points in PySCF, in a triple-zeta basis with diffuse functions (quadruple zeta for CCSD(T)), on ωB97X-D3(BJ) structures, with a shared spin–orbit shift and, unless the value is vertical, zero-point energy. A member may never have been made. Each ion has the lowest form that any start reached. Other isomers weren't searched for, and may lie lower. The check that follows covers only the members that are marked as within it. On 16 measured thresholds of dissociative ionisation (of halomethanes, three hydrides and three carbonyls), ωB97M-V is off by a mean of 0.25 eV (2.1%), which passes the limit of 3% that was set beforehand, as do its trends."], "members": [{"member": "e⁻ + Re(O)H → ReH⁺ + O + 2 e⁻ (X = H)", "note": "The methods disagree on the spin of Re(O)H: the quintet is lower in PBE0-D3(BJ) and r²SCAN-D4, by up to 0.09 eV. The relaxed Re(O)H is taken as the triplet in every method. CCSD(T) is unsure, since its triples move it by 0.84 eV for this value. Its own record has more doubts.", "ωB97M-V": 13.8, "PBE0-D3(BJ)": 13.59, "r²SCAN-D4": 14.05, "B2GP-PLYP-D3(BJ)": 14.03, "CCSD(T)": 13.72}, {"member": "e⁻ + Re(O)Me → ReMe⁺ + O + 2 e⁻ (X = Me)", "note": "CCSD(T) is unsure, since its triples move it by 0.83 eV for this value. The spin–orbit shift, which is only rough for a transition metal's ions, is 0.39 eV for this value.", "ωB97M-V": 13.61, "PBE0-D3(BJ)": 13.33, "r²SCAN-D4": 13.76, "B2GP-PLYP-D3(BJ)": 13.81, "CCSD(T)": 13.54}, {"member": "e⁻ + ReOF → ReF⁺ + O + 2 e⁻ (X = F)", "note": "CCSD(T) is unsure, since its triples move it by 0.77 eV for this value.", "ωB97M-V": 14.88, "PBE0-D3(BJ)": 14.68, "r²SCAN-D4": 15.12, "B2GP-PLYP-D3(BJ)": 15.1, "CCSD(T)": 14.87}, {"member": "e⁻ + ReOCl → ReCl⁺ + O + 2 e⁻ (X = Cl)", "note": "CCSD(T) is unsure, since its triples move it by 0.78 eV for this value. The spin–orbit shift, which is only rough for a transition metal's ions, is 0.39 eV for this value.", "ωB97M-V": 14.53, "PBE0-D3(BJ)": 14.32, "r²SCAN-D4": 14.79, "B2GP-PLYP-D3(BJ)": 14.79, "CCSD(T)": 14.54}, {"member": "e⁻ + ReOBr → ReBr⁺ + O + 2 e⁻ (X = Br)", "note": "CCSD(T) is unsure, since its triples move it by 0.78 eV for this value. The spin–orbit shift, which is only rough for a transition metal's ions, is 0.38 eV for this value.", "ωB97M-V": 14.35, "PBE0-D3(BJ)": 14.13, "r²SCAN-D4": 14.6, "B2GP-PLYP-D3(BJ)": 14.6, "CCSD(T)": 14.35}, {"member": "e⁻ + ReO(NH2) → Re(NH2)⁺ + O + 2 e⁻ (X = NH2, amido)", "note": "CCSD(T) is unsure, since its triples move it by 0.82 eV for this value.", "ωB97M-V": 13.95, "PBE0-D3(BJ)": 13.71, "r²SCAN-D4": 14.14, "B2GP-PLYP-D3(BJ)": 14.16, "CCSD(T)": 13.96}, {"member": "e⁻ + ReO(NMe2) → Re(NMe2)⁺ + O + 2 e⁻ (X = NMe2, dimethylamido)", "note": "CCSD(T) is unsure, since its triples move it by 0.83 eV for this value. The quartet of Re(NMe2)⁺ lies too close to its sextet to be sure of its spin.", "ωB97M-V": 13.7, "PBE0-D3(BJ)": 13.42, "r²SCAN-D4": 13.83, "B2GP-PLYP-D3(BJ)": 13.89, "CCSD(T)": 13.74}, {"member": "e⁻ + ReO(OH) → Re(OH)⁺ + O + 2 e⁻ (X = OH, hydroxo)", "note": "CCSD(T) is unsure, since its triples move it by 0.79 eV for this value.", "ωB97M-V": 14.48, "PBE0-D3(BJ)": 14.22, "r²SCAN-D4": 14.64, "B2GP-PLYP-D3(BJ)": 14.67, "CCSD(T)": 14.46}, {"member": "e⁻ + ReO(OMe) → Re(OMe)⁺ + O + 2 e⁻ (X = OMe, methoxo)", "note": "CCSD(T) is unsure, since its triples move it by 0.77 eV for this value.", "ωB97M-V": 14.34, "PBE0-D3(BJ)": 14.05, "r²SCAN-D4": 14.42, "B2GP-PLYP-D3(BJ)": 14.51, "CCSD(T)": 14.32}], "agreement": {"margin": 0.05, "all methods": {"on_each_member's_sign": {"agree": 9, "disagree": 0}, "on_each_pair's_order": {"agree": 32, "disagree": 0, "too_close_to_tell": 4}}, "PBE0-D3(BJ) against ωB97M-V": {"on_each_member's_sign": {"agree": 9, "disagree": 0}, "on_each_pair's_order": {"agree": 34, "disagree": 0, "too_close_to_tell": 2}, "mean_difference": -0.243, "mean_absolute_difference_as_percent_of_the_mean_size": 1.7, "mean_absolute_difference_in_changes_between_members_as_percent_of_their_mean_size": 8.0}, "r²SCAN-D4 against ωB97M-V": {"on_each_member's_sign": {"agree": 9, "disagree": 0}, "on_each_pair's_order": {"agree": 33, "disagree": 0, "too_close_to_tell": 3}, "mean_difference": 0.19, "mean_absolute_difference_as_percent_of_the_mean_size": 1.3, "mean_absolute_difference_in_changes_between_members_as_percent_of_their_mean_size": 14.6}, "B2GP-PLYP-D3(BJ) against ωB97M-V": {"on_each_member's_sign": {"agree": 9, "disagree": 0}, "on_each_pair's_order": {"agree": 34, "disagree": 0, "too_close_to_tell": 2}, "mean_difference": 0.213, "mean_absolute_difference_as_percent_of_the_mean_size": 1.5, "mean_absolute_difference_in_changes_between_members_as_percent_of_their_mean_size": 6.9}, "CCSD(T) against ωB97M-V": {"on_each_member's_sign": {"agree": 9, "disagree": 0}, "on_each_pair's_order": {"agree": 33, "disagree": 0, "too_close_to_tell": 3}, "mean_difference": -0.0156, "mean_absolute_difference_as_percent_of_the_mean_size": 0.2, "mean_absolute_difference_in_changes_between_members_as_percent_of_their_mean_size": 8.6}}}, {"quantity": "the threshold at 0 K of dissociative attachment, with the electron on what remains, in eV", "methods_and_checks": ["A threshold is the least energy that an electron has to bring for the parts at rest, with no barrier or resonance calculated, and a negative one means that the step gives out energy. Single points in PySCF, in a triple-zeta basis with diffuse functions (quadruple zeta for CCSD(T)), on ωB97X-D3(BJ) structures, with a shared spin–orbit shift and, unless the value is vertical, zero-point energy. A member may never have been made. Each ion has the lowest form that any start reached. Other isomers weren't searched for, and may lie lower. Thresholds of attachment aren't checked against measurements."], "members": [{"member": "e⁻ + Re(O)H → ReH⁻ + O (X = H)", "note": "The methods disagree on the spin of Re(O)H: the quintet is lower in PBE0-D3(BJ) and r²SCAN-D4, by up to 0.09 eV. The relaxed Re(O)H is taken as the triplet in every method. CCSD(T) is unsure, since its triples move it by 0.62 eV for this value. Its own record has more doubts.", "ωB97M-V": 5.45, "PBE0-D3(BJ)": 5.52, "r²SCAN-D4": 6.0, "B2GP-PLYP-D3(BJ)": 5.89, "CCSD(T)": 5.5}, {"member": "e⁻ + Re(O)Me → ReMe⁻ + O (X = Me)", "note": "CCSD(T) is unsure, since its triples move it by 0.62 eV for this value. The spin–orbit shift, which is only rough for a transition metal's ions, is 0.36 eV for this value.", "ωB97M-V": 5.79, "PBE0-D3(BJ)": 5.89, "r²SCAN-D4": 6.38, "B2GP-PLYP-D3(BJ)": 6.2, "CCSD(T)": 5.79}, {"member": "e⁻ + ReOF → ReF⁻ + O (X = F)", "note": "CCSD(T) is unsure, since its triples move it by 0.62 eV for this value.", "ωB97M-V": 5.29, "PBE0-D3(BJ)": 5.43, "r²SCAN-D4": 5.93, "B2GP-PLYP-D3(BJ)": 5.66, "CCSD(T)": 5.31}, {"member": "e⁻ + ReOCl → ReCl⁻ + O (X = Cl)", "note": "CCSD(T) is unsure, since its triples move it by 0.66 eV for this value. The spin–orbit shift, which is only rough for a transition metal's ions, is 0.39 eV for this value.", "ωB97M-V": 4.84, "PBE0-D3(BJ)": 5.02, "r²SCAN-D4": 5.54, "B2GP-PLYP-D3(BJ)": 5.27, "CCSD(T)": 4.9}, {"member": "e⁻ + ReOBr → ReBr⁻ + O (X = Br)", "note": "CCSD(T) is unsure, since its triples move it by 0.67 eV for this value. The spin–orbit shift, which is only rough for a transition metal's ions, is 0.39 eV for this value.", "ωB97M-V": 4.67, "PBE0-D3(BJ)": 4.86, "r²SCAN-D4": 5.38, "B2GP-PLYP-D3(BJ)": 5.12, "CCSD(T)": 4.73}, {"member": "e⁻ + ReO(NH2) → Re(NH2)⁻ + O (X = NH2, amido)", "note": "CCSD(T) is unsure, since its triples move it by 0.63 eV for this value. Re(NH2)⁻ keeps 1 imaginary mode, of up to 160i cm⁻¹, which pushing the atoms that way didn't remove.", "ωB97M-V": 5.94, "PBE0-D3(BJ)": 6.05, "r²SCAN-D4": 6.54, "B2GP-PLYP-D3(BJ)": 6.33, "CCSD(T)": 5.92}, {"member": "e⁻ + ReO(NMe2) → Re(NMe2)⁻ + O (X = NMe2, dimethylamido)", "note": "CCSD(T) is unsure, since its triples move it by 0.67 eV for this value.", "ωB97M-V": 6.1, "PBE0-D3(BJ)": 6.24, "r²SCAN-D4": 6.73, "B2GP-PLYP-D3(BJ)": 6.56, "CCSD(T)": 6.14}, {"member": "e⁻ + ReO(OH) → Re(OH)⁻ + O (X = OH, hydroxo)", "note": "CCSD(T) is unsure, since its triples move it by 0.62 eV for this value.", "ωB97M-V": 5.84, "PBE0-D3(BJ)": 5.93, "r²SCAN-D4": 6.4, "B2GP-PLYP-D3(BJ)": 6.2, "CCSD(T)": 5.81}, {"member": "e⁻ + ReO(OMe) → Re(OMe)⁻ + O (X = OMe, methoxo)", "note": "CCSD(T) is unsure, since its triples move it by 0.65 eV for this value.", "ωB97M-V": 5.99, "PBE0-D3(BJ)": 6.09, "r²SCAN-D4": 6.56, "B2GP-PLYP-D3(BJ)": 6.41, "CCSD(T)": 6.0}], "agreement": {"margin": 0.05, "all methods": {"on_each_member's_sign": {"agree": 9, "disagree": 0}, "on_each_pair's_order": {"agree": 34, "disagree": 0, "too_close_to_tell": 2}}, "PBE0-D3(BJ) against ωB97M-V": {"on_each_member's_sign": {"agree": 9, "disagree": 0}, "on_each_pair's_order": {"agree": 34, "disagree": 0, "too_close_to_tell": 2}, "mean_difference": 0.124, "mean_absolute_difference_as_percent_of_the_mean_size": 2.2, "mean_absolute_difference_in_changes_between_members_as_percent_of_their_mean_size": 8.0}, "r²SCAN-D4 against ωB97M-V": {"on_each_member's_sign": {"agree": 9, "disagree": 0}, "on_each_pair's_order": {"agree": 34, "disagree": 0, "too_close_to_tell": 2}, "mean_difference": 0.617, "mean_absolute_difference_as_percent_of_the_mean_size": 11.1, "mean_absolute_difference_in_changes_between_members_as_percent_of_their_mean_size": 11.4}, "B2GP-PLYP-D3(BJ) against ωB97M-V": {"on_each_member's_sign": {"agree": 9, "disagree": 0}, "on_each_pair's_order": {"agree": 34, "disagree": 0, "too_close_to_tell": 2}, "mean_difference": 0.414, "mean_absolute_difference_as_percent_of_the_mean_size": 7.5, "mean_absolute_difference_in_changes_between_members_as_percent_of_their_mean_size": 7.0}, "CCSD(T) against ωB97M-V": {"on_each_member's_sign": {"agree": 9, "disagree": 0}, "on_each_pair's_order": {"agree": 34, "disagree": 0, "too_close_to_tell": 2}, "mean_difference": 0.0211, "mean_absolute_difference_as_percent_of_the_mean_size": 0.6, "mean_absolute_difference_in_changes_between_members_as_percent_of_their_mean_size": 6.7}}}]}